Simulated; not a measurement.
{"formula": "Nb3V3Sn2", "space_group": "Pmm2", "property": "relaxed structure and formation energy", "method": {"name": "r²SCAN", "program": "dft", "known_error": "On magnetic metals in our tests, it missed measured formation enthalpies by 0.08 eV per atom and volumes by 2% on average. Its competing phases and elements may have used any of our builds. Put on one zero, their energies agreed within 0.13 meV per atom in nine of ten, but about one magnetic run in fifty ended in another state."}, "notes": ["A learned potential took the relaxation's first steps, and DFT finished it. No distortion of lower symmetry was looked for, except any that an order of spins or orbitals brings, so the crystal may be unstable against one.", "The values with spin–orbit coupling rest on a further run, with no atom moved and the spins started along c. All the others leave it out.", "The hull is built from a list of measured and predicted phases of these elements, in the same method. Most of those were relaxed by a learned potential and then loosely by DFT, which in a few left the potential's cell as it was.", "In our tests the cohesive energies of 22 transition metals missed by 0.4 eV per atom on average, and a compound carries its elements' errors in proportion.", "The states at the Fermi level are averaged over about 0.1 eV.", "A label such as Nb1 counts that element's sites, in the structure's order.", "The formation energy is relative to bcc Nb, bcc V and grey Sn.", "Our list of phases has no other structure of this formula, so none was compared.", "r²SCAN puts grey tin, the reference for Sn, about 0.1 eV per atom too far below white tin, the metal (against the real difference in Mehl et al., arXiv:2010.07168). So a metal's formation energy can be about 0.1 eV too high for each Sn atom, as our fit to measured intermetallics also finds, with a wide scatter. That changes its energy above the hull only where elemental Sn is a competing phase.", "r²SCAN can give a metal moments that are too large, or that the real one lacks, and can choose the wrong order."], "caution": "Some of these results are doubtful; see the notes after them.", "values": {"formation_energy_eV_per_atom": -0.12, "energy_above_hull_meV_per_atom": 66, "cohesive_energy_eV_per_atom": 5.1, "band_gap_eV": 0.0, "states_at_fermi_level_per_eV_per_atom": 0.94, "unenhanced_sommerfeld_coefficient_mJ_per_K2_per_mol_of_atoms": 2.22, "density_g_per_cm3": 8.1, "volume_Å3_per_atom": 17.14, "magnetic_order": "ferrimagnetic", "kind_of_order_is_decided_in_this_method": false, "net_moment_μB_per_formula_unit": 0.18, "formation_energy_with_spin_orbit_eV_per_atom": -0.121, "band_gap_with_spin_orbit_eV": 0.0, "states_at_fermi_level_with_spin_orbit_per_eV_per_atom": 0.95, "dimensions_of_bonding": 3, "is_polar": true, "nearest_neighbours_Å": {"V–V": 2.45, "Nb–V": 2.53, "Nb–Nb": 2.55, "V–Sn": 2.84}, "neighbours": {"Nb1": "6 V (1 at 2.53, 1 at 2.67 and 4 at 3.08 Å), 4 Sn (2 at 2.89 and 2 at 2.92 Å) and 4 Nb at 3.16 Å", "Nb2": "4 Nb (1 at 2.55, 1 at 2.56 and 2 at 3.16 Å, the nearest two 180° apart), 4 Sn (2 at 2.88, 1 at 2.89 and 1 at 2.90 Å) and 6 V (2 at 3.12, 2 at 3.19 and 2 at 3.28 Å)", "V1": "6 Nb (1 at 2.53, 1 at 2.67 and 4 at 3.19 Å), 4 Sn (2 at 2.84 and 2 at 2.86 Å) and 4 V at 3.13 Å", "V2": "4 V (1 at 2.45, 1 at 2.71 and 2 at 3.13 Å), 4 Sn (1 at 2.86 and 3 at 2.89 Å) and 6 Nb (2 at 3.08, 2 at 3.12 and 2 at 3.28 Å)", "Sn1": "6 V (2 at 2.84, 2 at 2.86 and 2 at 2.89 Å) and 6 Nb (4 at 2.88 and 2 at 2.92 Å) [icosahedron]", "Sn2": "6 V (2 at 2.86 and 4 at 2.89 Å) and 6 Nb (4 at 2.89 and 2 at 2.90 Å) [icosahedron]"}, "lowest_mixture_of_other_formulas": [{"formula": "Nb3Sn", "space_group": "Pm-3n", "share_of_atoms": 0.5, "formation_energy_eV_per_atom": -0.226, "structure_is_from": "the Materials Project"}, {"formula": "V3Sn", "space_group": "Pm-3n", "share_of_atoms": 0.5, "formation_energy_eV_per_atom": -0.147, "structure_is_from": "the Materials Project"}], "energy_above_that_mixture_meV_per_atom": 66}, "structure": {"cell": {"a": 5.161, "b": 5.106, "c": 5.203}, "sites": [["Nb", "1a", 0, 0, 0], ["Nb", "2h", 0.5, 0.2496, 0.2502], ["V", "1a", 0, 0, 0.5131], ["V", "2f", 0.2378, 0.5, 0.7689], ["Sn", "1b", 0, 0.5, 0.2719], ["Sn", "1c", 0.5, 0, 0.7485]], "relaxed_in": "r²SCAN", "before_relaxation": {"source": "a calculated one from the Open Quantum Materials Database", "space_group": "Pmm2", "cell": {"a": 5.165, "b": 5.186, "c": 5.121}, "sites": [["Nb", "1a", 0, 0, 0], ["Nb", "2h", 0.5, 0.2533, 0.2513], ["V", "1a", 0, 0, 0.5055], ["V", "2f", 0.2496, 0.5, 0.7617], ["Sn", "1b", 0, 0.5, 0.2678], ["Sn", "1c", 0.5, 0, 0.7473]]}}, "notes_on_the_results": {"notes": ["Another order lies about as low in the rougher runs, and the net moment is small, so the kind of order isn't decided.", "In its magnetic order, a distortion shifts atoms by up to 0.09 Å, which is averaged out in the structure that is given."]}, "run_times": {"relaxation_and_ground_state": ["The learned potential PET-OMat, first guess at the structure, which DFT may not use (8 atoms): 11 s on 4 vCPUs (AMD EPYC).", "r²SCAN single point, 5 runs (8 atoms): from 21 s (96 k-points, spin-polarised) to 46 s (250 k-points, spin-polarised, light settings) on 4 vCPUs (Intel Xeon), summing to 2.5 min.", "r²SCAN single point, 14 runs (spin-polarised): from 14 s (8 atoms, 640 k-points) to 3.4 min (32 atoms, 192 k-points) on 16 vCPUs, summing to 14 min.", "r²SCAN relaxation, 6 runs (spin-polarised): from 49 s (8 atoms, 250 k-points, 6 steps) to 5.3 min (32 atoms, 192 k-points, 5 steps) on 16 vCPUs (Intel Xeon), summing to 15 min.", "r²SCAN single point with band energies (32 atoms, 192 k-points, bands at 91 k-points, spin-polarised): 6.2 min on 16 vCPUs (Intel Xeon).", "r²SCAN single point with density of states (32 atoms, 32 k-points, 256-point k-mesh for the density of states, spin-polarised): 90 s on 16 vCPUs (Intel Xeon).", "r²SCAN+SOC single point with density of states (32 atoms, 32 k-points, 256-point k-mesh for the density of states): 6.3 min on 16 vCPUs (Intel Xeon).", "Together these used 12 vCPU-hours."]}}